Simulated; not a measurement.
{"formula": "Pd4P", "space_group": "I4_1/a", "property": "orbital make-up of the electronic states", "method": {"name": "r²SCAN, with Löwdin's projections of the states", "program": "our DFT code", "known_error": "In our tests on 61 crystals, our DFT code and VASP agreed within 0.05 eV on a centre and 1 point on a share nine times in ten, but another choice of orbitals often changes a share by 10 to 60% of itself, and typically moves a centre by 0.1 eV, or by 0.3 for an early metal's d and 0.7 for a metal's p."}, "notes": ["Our DFT code projects the states on free atoms' orbitals, made orthogonal by Löwdin's method, and our own script averages over energy, so counts and shares are approximate.", "A shell's centre is the mean energy of the middle 80% of its filled states, over all its element's atoms, and its marks are the means around their 10% and 90% points. Its count includes its share of the bonds, so a formally empty shell has one too.", "Energies are from the Fermi level, and states are counted down to −12 eV, or −17 for P 3p. A shell may have gaps between its marks, so its centre is a mean and needn't be a level. Weight in a distant band can pull a mark far out, and the centre too.", "Densities of states are of both spins, and are converged to about 5%, except beside narrow peaks and in dips. Those at the Fermi level are averaged over about 0.1 eV, so beside a steep edge they take in its tail.", "The rest of the states lies in shells that aren't named, such as most elements' outer s, or in no orbital, as between the atoms. Most metals' empty p shells aren't projected on, so their neighbours' counts and shares take in part of that weight."], "structure": {"origin_choice": 2, "cell": {"a": 5.145, "c": 11.197}, "sites": [["Pd", "16f", 0.1607, 0.0038, 0.2967], ["P", "4a", 0, 0.25, 0.125]], "relaxed_in": "r²SCAN", "starting_structure": "a calculated one from the Alexandria database"}, "values": {"filled_shells": {"Pd 4d": {"electrons_per_atom": 9.2, "centre_eV": -3.0, "lower_mark_eV": -5.3, "upper_mark_eV": -1.2}, "P 3p": {"electrons_per_atom": 3.3, "centre_eV": -5.8, "lower_mark_eV": -7.0, "upper_mark_eV": -1.4}}, "states_at_the_fermi_level_per_eV_per_atom": 0.4, "mean_states_per_eV_per_atom_in_ranges_from_the_fermi_level": {"−1.5 to 0 eV": 1.07, "−0.3 to 0 eV": 0.43, "0 to 0.3 eV": 0.37, "0 to 1.5 eV": 0.35}, "shares_at_the_fermi_level_percent": {"Pd 4d": 58, "P 3p": 19, "the rest": 23}, "states_at_the_fermi_level_per_eV_per_atom_of_its_element": {"Pd 4d": 0.29, "P 3p": 0.38}}, "ground_state": {"method": "r²SCAN", "program": "our DFT code", "energy_above_hull_meV_per_atom": 14, "magnetic_order": "none"}, "notes_on_the_results": {"notes": ["Within 1.5 eV of the Fermi level the density of states, per eV and atom and averaged over about 0.1 eV, is highest (2.62) at −1.35 eV. It stays above half of that from −1.73 to −1.02 eV, which reaches beyond those 1.5 eV. Within 1.5 eV of the Fermi level it is lowest (0.28) at +1.10 eV."]}, "run_times": {"this_property": ["Our DFT code, r²SCAN single point with density of states (10 atoms, 8×8×8 k-mesh, 14×14×14 k-mesh for the density of states): 30 s on 16 vCPUs (AMD EPYC)."]}}